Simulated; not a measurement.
{"formula": "Co20Al3B6", "space_group": "Fm-3m", "property": "surface energy and work function", "of": {"face": "(1 0 0)", "termination": "half a plane of Al, with B at 0.27 Å beneath it as cut"}, "method": {"name": "r²SCAN on a slab", "program": "dft", "known_error": "In our r²SCAN tests on four faces of Fe and Ni, work functions were 0.25 to 1.0 eV too low, and Fe's mean surface energy matched measurement; other magnets' are untested."}, "notes": ["The slab was started in the crystal's magnetic order, and no other was tried at the face.", "The surface stress is rough: in our test on one face of a metal, it went from 0.8 to 1.9 N/m with the mesh and the thickness.", "The moments are sizes, for each element's outermost atoms, however deep those lie. Each is within a sphere whose radius is about 0.4 of its atom's shortest bond, so a change in that bond at the face changes the value by that alone.", "The cut leaves half of one plane on each side, and a face that ends in a whole plane can have very different values.", "The cut breaks 37.0 Co–Co (2.30 to 2.57 Å), 29.6 Co–Al (2.38 to 2.84 Å) and 14.8 Co–B (2.09 Å) bonds per nm², for the two new faces together.", "The slab is bare and stoichiometric. A learned potential (PET-OMat) chose its cut and starting positions, from which r²SCAN relaxed it. A reconstruction may have been missed, and no other thickness was tried.", "The remaining notes are on the crystal's structure and ground state.", "r²SCAN puts the magnetic metals Cr, Fe and Co too low in energy beside many of their compounds, so one that has been made can seem unstable, most of all where that element is among its competing phases.", "r²SCAN can give a metal moments that are too large, or that the real one lacks, and can choose the wrong order."], "structure": {"cell": {"a": 10.398}, "sites": [["Co", "32f", 0.3824, 0.3824, 0.3824], ["Co", "48h", 0, 0.1719, 0.1719], ["Al", "4a", 0, 0, 0], ["Al", "8c", 0.25, 0.25, 0.25], ["B", "24e", 0.2757, 0, 0]], "relaxed_in": "r²SCAN", "starting_structure": "a calculated one from the Materials Project", "slab": {"atoms": 58, "thickness_A": 10.4, "surface_cell": {"a": 7.35, "b": 7.35, "gamma": 90.0}}}, "values": {"surface_energy_J_per_m2": 2.65, "work_function_eV": 4.6, "tensile_surface_stress_averaged_over_directions_N_per_m": 1.5, "outer_atoms_move_out_from_slab_middle_A": {"Al": -0.28}, "moment_within_spheres_of_topmost_atoms_μB": {"Co": 1.87}, "their_moment_within_spheres_in_the_crystal_μB": {"Co": 1.51}}, "ground_state": {"method": "r²SCAN", "program": "dft", "energy_above_hull_meV_per_atom": 34, "magnetic_order": "ferromagnetic"}, "notes_on_the_results": {"notes": ["Another cut of this face gives 2.62 J/m², as the mean of its two sides."]}, "run_times": {"this_property": ["The learned potential PET-OMat, first guess at the structure, which DFT may not use (29 atoms): 9 s on 4 vCPUs (Intel Xeon).", "The learned potential PET-OMat, screening and relaxations of candidate slabs, 3 runs (at most 96 atoms): from 40 s (1 face) to 65 s (3 faces) on 16 vCPUs, summing to 2.4 min.", "r²SCAN relaxation in a fixed cell, 2 runs (58 atoms, 25 k-points, spin-polarised, cell with vacuum, 5 steps): 92 s to 2.9 min each on 16 vCPUs.", "r²SCAN single point, 2 runs (58 atoms, 64 k-points, spin-polarised, cell with vacuum): 2.0 to 2.1 min each on 16 vCPUs (AMD EPYC).", "r²SCAN single point, 3 runs (29 atoms, spin-polarised): from 8 s (704 k-points) to 9 s (864 k-points) on one H100 GPU, summing to 25 s.", "r²SCAN relaxation in a fixed cell, 3 runs (spin-polarised, cell with vacuum): from 2.0 min (58 atoms, 25 k-points, 5 steps) to 4.7 min (87 atoms, 20 k-points, 5 steps) on 16 vCPUs (AMD EPYC), summing to 8.9 min.", "r²SCAN single point, 3 runs (spin-polarised, cell with vacuum): from 2.6 min (58 atoms, 64 k-points) to 4.8 min (87 atoms, 48 k-points) on 16 vCPUs (AMD EPYC), summing to 10 min.", "Together these used 8.0 vCPU-hours and 25 s of an H100.", "These runs were for 5 cuts of its faces together."]}}